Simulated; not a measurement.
{"formula": "Sr2Cu2TeSF2", "space_group": "P4mm", "property": "dielectric response", "method": {"name": "r²SCAN perturbation theory, at 0 K", "program": "dft", "known_error": "In our tests against measurements, in r²SCAN, electronic permittivities over 5, in transition metals' compounds, were typically 16% too high (12 crystals), and static ones under 20 in those compounds were 13% off (10, mostly measured at room temperature)."}, "notes": ["Our six compounds of Cu had electronic permittivities 15 to 38% too high.", "The indices and the reflectance, at normal incidence, hold well below the gap and above the vibrations, and the polarisability is by Clausius and Mossotti's relation. A single permittivity is a mean over directions, and the single index and the reflectance follow from the mean electronic permittivity. The principal indices are listed lowest first, and the birefringence is their spread.", "Tensors have x along a and y in the plane of a and b, and a Born tensor is that of the atom at its site's listed position, with a row for each direction of the field. An element's sites are numbered in the structure's order.", "The listed frequencies are harmonic, at Γ and transverse, with each degenerate set given once. Stability away from Γ wasn't calculated.", "The static permittivity is for a cell that keeps its shape, so it leaves out any part from a piezoelectric strain.", "The values leave out spin–orbit coupling.", "The remaining notes are on the crystal's structure and ground state.", "r²SCAN puts Cu's and Ag's filled d levels too high, so such a compound's gap is typically 0.6 to 1.1 eV too narrow, and can close.", "With spin–orbit coupling a gap in r²SCAN is usually too narrow, so it needn't be nearer the real one than the gap without."], "caution": "Some of these results are doubtful; see the notes after them.", "values": {"static_permittivity": 12.6, "electronic_permittivity": 5.49, "ionic_permittivity": 7.14, "refractive_index": 2.34, "principal_refractive_indices": [2.066, 2.469, 2.469], "birefringence": 0.402, "reflectance_below_the_gap": 0.161, "electronic_polarisability_Å3_per_formula_unit": 21.5, "static_permittivity_tensor": [[13.1, 0, 0], [0, 13.1, 0], [0, 0, 11.8]], "electronic_permittivity_tensor": [[6.09, 0, 0], [0, 6.09, 0], [0, 0, 4.27]], "born_charges_e": [{"site": "Sr1", "mean": 2.9, "tensor": [[2.64, 0, 0], [0, 2.64, 0], [0, 0, 3.43]]}, {"site": "Sr2", "mean": 2.75, "tensor": [[2.55, 0, 0], [0, 2.55, 0], [0, 0, 3.16]]}, {"site": "Cu", "mean": 0.79, "tensor": [[0.92, 0, 0], [0, 1.09, 0], [0, 0, 0.35]]}, {"site": "Te", "mean": -1.78, "tensor": [[-2.04, 0, 0], [0, -2.04, 0], [0, 0, -1.25]]}, {"site": "S", "mean": -2.1, "tensor": [[-2.45, 0, 0], [0, -2.45, 0], [0, 0, -1.4]]}, {"site": "F", "mean": -1.68, "tensor": [[-1.34, 0, 0], [0, -1.37, 0], [0, 0, -2.32]]}], "infrared_active_frequencies_cm-1": [34, 72, 100, 106, 127, 134, 173, 185, 220, 233, 300, 302], "permittivity_that_each_adds": [0.04, 0.06, 0.79, 0.96, 1.38, 0.47, 0.12, 1.08, 0.55, 1.12, 0.57, 0.0], "other_optical_frequencies_cm-1": [101, 231], "highest_polar_longitudinal_frequency_cm-1": 377}, "structure": {"cell": {"a": 4.077, "c": 9.024}, "sites": [["Sr", "1a", 0, 0, 0], ["Sr", "1b", 0.5, 0.5, 0.3121], ["Cu", "2c", 0.5, 0, 0.6976], ["Te", "1a", 0, 0, 0.5072], ["S", "1b", 0.5, 0.5, 0.8406], ["F", "2c", 0.5, 0, 0.1573]], "relaxed_in": "r²SCAN", "starting_structure": "a calculated one from the Open Quantum Materials Database"}, "ground_state": {"method": "r²SCAN", "program": "dft", "energy_above_hull_meV_per_atom": 39, "magnetic_order": "none"}, "notes_on_the_results": {"notes": ["The k-mesh may be coarse for the vibrations. It wasn't refined further, since a small error in their forces would change the static permittivity by under 4%.", "Of the 7.14 that the ions add to the mean permittivity, 1.38 comes from the vibration at 127 cm⁻¹ (kinetic energy 46% Sr, 31% Te and 12% Cu), 1.12 from that at 233 cm⁻¹ (82% F and 17% Sr) and 1.08 from that at 185 cm⁻¹ (76% S and 14% Cu). The lowest vibration that adds 0.1 or more is at 100 cm⁻¹ (54% Sr, 21% Cu and 20% Te), and adds 0.79. The polar vibrations' mean frequency, weighted by what each adds and taken over inverse squares, is 142 cm⁻¹. That leaves out those under 100 cm⁻¹, which together add only 0.10.", "The lowest optical vibration's kinetic energy is 78% Cu and 11% Te, and the highest one's 97% F."]}, "run_times": {"this_property": ["r²SCAN DFPT Γ-point phonons, permittivity and Born charges with their ground state (8 atoms, 100 k-points, further k-points of its own for the field's response): 27 s on 16 vCPUs (Intel Xeon)."]}}